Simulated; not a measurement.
{"formula": "V5Ru2Rh", "space_group": "I4/mmm", "property": "plasma frequency and Fermi velocity", "method": {"name": "r²SCAN", "program": "The DFT code and BoltzTraP2 26.3.1", "known_error": "In our tests on 28 metals, its plasma frequencies missed the measured ones by 13% in the median and were mostly too high, most of all in the magnets Fe and FeSn, at 1.7 and 2.6 times the measured."}, "notes": ["BoltzTraP2 interpolated the bands from 180 irreducible k-points. The sums over the Fermi surface are at 300 K, without spin–orbit coupling. The plasma frequency is Drude's, unscreened. All electrons are taken to have one mean free path λ, which isn't calculated. Correlations that make electrons heavier are left out.", "These are the figures of the magnetic order that is given, and can change much with that order.", "The remaining notes are on the crystal's structure and ground state.", "r²SCAN can give a metal moments that are too large, or that the real one lacks, and can choose the wrong order."], "values": {"plasma_frequency_eV": 4.16, "rms_fermi_velocity_1e5_m_per_s": 2.94, "resistivity_times_mean_free_path_1e-16_ohm_m2": 10.3, "lowest_plasma_frequency_eV": 4.11, "highest_plasma_frequency_eV": 4.25, "resistivity_times_mean_free_path_along_best_axis_1e-16_ohm_m2": 10.1, "resistivity_times_mean_free_path_along_worst_axis_1e-16_ohm_m2": 10.4, "spin_polarisation_of_current_percent": 12}, "structure": {"cell": {"a": 5.981, "c": 6.009}, "sites": [["V", "2a", 0, 0, 0], ["V", "8f", 0.25, 0.25, 0.25], ["Ru", "4c", 0, 0.5, 0], ["Rh", "2b", 0, 0, 0.5]], "relaxed_in": "r²SCAN", "starting_structure": "a calculated one from the Alexandria database"}, "ground_state": {"method": "r²SCAN", "program": "dft", "energy_above_hull_meV_per_atom": 50, "magnetic_order": "ferrimagnetic"}, "notes_on_the_results": {"notes": ["The plasma frequency is 4.11 eV in the ab plane and 4.25 along c, with a root mean square of 4.16.", "The resistivity times λ is 10.4 × 10⁻¹⁶ Ω m² in the ab plane and 10.1 along c, with a harmonic mean of 10.3.", "The mean plasma frequency is 3.11 eV for the majority spin and 2.75 eV for the minority spin, which add in squares. In these sums the two spins have 0.87 and 0.15 states per eV and atom, with root-mean-square velocities of 2.39 and 5.02 × 10⁵ m/s. With one relaxation time, the current's spin polarisation is 12%, in favour of the majority spin."]}, "run_times": {"this_property": ["r²SCAN single point with band energies, 3 runs (8 atoms, 864 k-points, spin-polarised): from 11 s (bands at 75 k-points) to 28 s (bands at 320 k-points) on 16 vCPUs (AMD EPYC), summing to 54 s.", "BoltzTraP2, band interpolation and Boltzmann transport, 2 runs (8 atoms): 11 s (23 bands, 75 irreducible k-points) and 12 s (26 bands, 180 irreducible k-points) on 4 vCPUs (AMD EPYC).", "Together these used 16 vCPU-minutes."]}}